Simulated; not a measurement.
{"subject": "a clean grain boundary", "material": "Ta (bcc)", "boundary": "Σ31 (651)[-111] symmetric tilt boundary", "method": "Plane-wave PAW DFT in our DFT code, at 0 K, without vibrations or spin–orbit coupling. The cell is a periodic bicrystal of 62 atoms, with two equivalent boundaries about 13 Å apart. r²SCAN relaxed its atoms (to 0.01 eV/Å, from a shaken start in place of the program's test for saddles) and its third vector, with the other two held at r²SCAN's bulk lattice. The boundary's energy is the bicrystal's excess over the perfect crystal, on the same k-points in the plane. The work of separation is the energy to part one boundary into two faces in the same repeat, so it has no plastic work and no larger reconstruction. The faces are as the cut leaves them, and may keep part of the boundary. r²SCAN relaxed the faces on a coarser mesh, and their energy is on the bicrystal's. The values in PBEsol and RPBE are single points on r²SCAN's structures, scaled evenly to each method's own bulk volume. The bicrystal's mesh has 78 k-points, a Gaussian smearing of 0.15 eV is extrapolated to none, and the smooth cutoff's middle is 450 eV in r²SCAN, 450 eV in PBEsol and 450 eV in RPBE. The search for lower electronic states was on for these energies.", "search": "Potentials only proposed the structures. 5,084 trials, many with annealing, varied the grains' slide and the boundary's number of atoms, in repeats of up to 2 coincidence cells. Most ran on the learned potential NEP89, and the learned potential PET-MAD ranked the best. The first two searches, which were independent, ended on the same energy. r²SCAN relaxed 4 candidates, and this is the lowest that ended soundly, or the simplest within 0.003 J/m² plus 0.7% of it. The cut is the weakest that the potential found among 44 flat and wavy ones, with the two weakest compared in r²SCAN.", "lab_check": "This sort missed its lab check, of clean boundaries in metals. The median of three of our higher-energy boundaries stood for a polycrystal. The energies were measured hot, and ours are at 0 K. Works of separation are unchecked.", "our_tests": "These are of samples from all our crystals. Of 62 boundaries searched again, about three times as long and from other seeds, 4 fell by 3 to 5% in energy and no other by over 1%. In 30, grains 1.7 times as thick changed the energy by 1.3% on average (at most 6.5%), and the excess volume by 0.03 Å (10% of its mean). Relaxing 13 again, with no symmetry and the program's own tolerances and test for saddles, left 12 within 0.5%, while one grain of the other transformed. On six, VASP's r²SCAN was within 3% of our DFT code's in the work of separation, and in the energy within 4%, or 0.003 J/m² for a twin of 0.02.", "doubts": ["Some of these results are doubtful; see the notes after them."], "geometry": {"relation": "The upper grain is the lower one turned by 180° about the boundary's normal.", "disorientation_deg": 17.9, "lower_grain's_directions": {"x": "[-111]", "y": "[4 -7 11]"}, "r²SCAN_lattice_constants_A": [3.305, 3.305, 3.305], "in_series": ["symmetric tilt about [-111], at 17.9° (the tilt angle, which is 0° on (110))"]}, "boundary_energy_J_m2": {"r²SCAN": 1.076, "PBEsol": 1.108, "RPBE": 1.014}, "work_of_separation_J_m2": {"r²SCAN": 4.39, "PBEsol": 4.44, "RPBE": 3.75}, "agreement": "The methods agree on the sign of the boundary's energy, and span 9% of r²SCAN's value. The methods agree on the sign of the work of separation, and span 16% of r²SCAN's value.", "r²SCAN_plain_faces": {"about": "r²SCAN relaxed the perfect crystal's slab, 14 Å thick or more and in its smallest repeat, at the flat cut on this plane that the potential found weakest. Where the grains' planes differ, it's the mean of their two slabs. The work to those faces is the work of that cleaving less the boundary's energy.", "work_of_cleaving_the_perfect_crystal_J_m2": 5.46, "work_of_separation_to_those_faces_J_m2": 4.38}, "r²SCAN_form": {"about": "A bond joins atoms within 3.99 Å. An atom is disturbed if its nearest shells, of twelve or more atoms, lie, as a root mean square, over a tenth of the shortest bond from their places in either grain. A hole's radius is the distance from its middle to the nearest nucleus. Counts are for one boundary.", "excess_volume_A3_per_A2": 0.08, "repeat_in_coincidence_cells": 1, "repeat's_area_A2": 43.0, "the_boundary's_plane_is": "no mirror or glide plane", "disturbed_atoms_per_nm2": 34.9, "net_bonds_missing_per_nm2": 2.3, "bonds_cut_in_separation_per_nm2": 53.5, "shortest_distances_A": {"bicrystal": {"Ta–Ta": 2.61}, "bulk": {"Ta–Ta": 2.86}}, "roomiest_hole's_radius_A": {"bicrystal": 2.05, "bulk": 1.85}}, "r²SCAN_sites": {"about": "The 12 most disturbed of the boundary's unlike sites, and then the bulk's.", "columns": ["element", "height_over_the_boundary_A", "in_each_repeat", "bonds", "shortest_bond_A", "mean_bond_A", "voronoi_volume_A3", "bader_charge_e"], "rows": [["Ta", 1.33, 1, 13, 2.61, 3.02, 17.4, -0.14], ["Ta", 0.08, 1, 13, 2.61, 3.0, 17.3, -0.14], ["Ta", 0.14, 1, 14, 2.82, 3.13, 19.7, 0.08], ["Ta", -1.95, 1, 13, 2.63, 2.99, 17.2, -0.12], ["Ta", -0.8, 1, 13, 2.61, 3.01, 17.7, -0.12], ["Ta", 1.52, 1, 15, 2.82, 3.18, 19.5, 0.09], ["Ta", -0.98, 1, 15, 2.82, 3.16, 19.2, 0.1], ["Ta", 1.45, 1, 14, 2.82, 3.05, 17.9, -0.02], ["Ta", 3.35, 1, 13, 2.64, 3.0, 17.7, -0.06], ["Ta", -2.46, 1, 15, 2.84, 3.17, 19.4, 0.08], ["Ta", 2.31, 1, 14, 2.61, 3.08, 17.9, -0.06], ["Ta", 0.1, 1, 14, 2.8, 3.05, 18.1, 0.01], ["Ta", "bulk", null, 14, 2.86, 3.05, 18.0, 0.0]]}, "r²SCAN_other_forms": [{"repeat_in_coincidence_cells": 1, "boundary_energy_J_m2": 1.108, "excess_volume_A3_per_A2": 0.08}, {"repeat_in_coincidence_cells": 1, "boundary_energy_J_m2": 1.15, "excess_volume_A3_per_A2": 0.07}], "r²SCAN_structure": {"about": "The relaxed bicrystal, in Cartesian Å. One boundary lies at z = 13.09, and the other at about 0.", "cell": [[2.862, 0.0, 0.0], [-0.954, 15.024, 0.0], [0.0, 0.0, 26.177]], "atoms": ["Ta 0.15 0.90 0.08", "Ta 1.96 3.62 0.10", "Ta 1.01 6.28 0.14", "Ta -0.38 8.49 1.33", "Ta 1.53 11.18 1.45", "Ta 0.67 13.86 1.52", "Ta 0.98 1.96 2.31", "Ta -0.04 4.63 2.57", "Ta 1.59 7.04 3.35", "Ta 0.66 9.70 3.72", "Ta -0.29 12.37 3.82", "Ta 2.66 0.03 4.12", "Ta 1.82 2.80 4.72", "Ta 0.74 5.42 5.33", "Ta -0.25 8.04 5.89", "Ta 1.65 10.70 6.12", "Ta 0.75 13.39 6.26", "Ta 0.77 1.02 6.65", "Ta -0.21 3.73 7.29", "Ta 1.66 6.39 7.97", "Ta 0.74 9.00 8.39", "Ta -0.17 11.67 8.51", "Ta 1.74 14.36 8.69", "Ta 1.71 2.01 9.21", "Ta 0.58 4.59 9.89", "Ta -0.23 7.38 10.63", "Ta 1.78 10.09 10.84", "Ta 0.84 12.72 10.87", "Ta 0.92 0.38 11.13", "Ta 2.44 2.68 12.11", "Ta 1.35 5.36 12.29", "Ta 1.76 14.13 13.17", "Ta -0.05 11.40 13.19", "Ta 0.90 8.74 13.23", "Ta 2.29 6.54 14.42", "Ta 0.38 3.84 14.54", "Ta 1.24 1.16 14.61", "Ta 0.93 13.07 15.40", "Ta 1.95 10.40 15.66", "Ta 0.32 7.98 16.44", "Ta 1.25 5.32 16.81", "Ta 2.20 2.66 16.91", "Ta -0.75 14.99 17.20", "Ta 0.09 12.22 17.81", "Ta 1.17 9.61 18.42", "Ta 2.16 6.99 18.98", "Ta 0.25 4.33 19.21", "Ta 1.16 1.64 19.35", "Ta 1.14 14.00 19.74", "Ta 2.12 11.30 20.38", "Ta 0.24 8.63 21.06", "Ta 1.17 6.03 21.48", "Ta 2.07 3.35 21.59", "Ta 0.17 0.66 21.78", "Ta 0.19 13.01 22.30", "Ta 1.33 10.44 22.97", "Ta 2.14 7.64 23.72", "Ta 0.12 4.94 23.92", "Ta 1.06 2.30 23.95", "Ta 0.98 14.64 24.22", "Ta -0.53 12.35 25.20", "Ta 0.56 9.66 25.37"]}, "notes_on_the_results": {"doubts": ["The grains are distorted even in their middles (an atom's neighbours lie up to 0.17 Å from their places), so the two boundaries interact. ", "Its other forms may differ from it only in their grains' thickness.", "In r²SCAN the cleaved cell is spin-polarised."]}, "run_times": ["search for the boundary's low forms, on the learned potential NEP89 (in LAMMPS) and the learned potential PET-MAD, 2 runs: 763 to 823 s each on 16 vCPUs (AMD EPYC, Intel Xeon).", "r²SCAN relaxation of the bulk, in our DFT code (1 atoms): 16 s on 16 vCPUs (AMD EPYC).", "r²SCAN relaxation of one form of the boundary, with single points of it and of the perfect crystal, in our DFT code, 4 runs (58 to 64 atoms): 648 to 915 s each on 16 vCPUs (AMD EPYC 9755, Intel Xeon).", "r²SCAN single points of the bicrystal and the perfect crystal, in our DFT code (62 atoms): 1,804 s on 16 vCPUs (AMD EPYC).", "search for the weakest cut, on the learned potential PET-MAD (62 atoms): 62 s on 16 vCPUs (AMD EPYC).", "r²SCAN relaxation and single point of the cleaved cell, in our DFT code, 2 runs (62 atoms): 3,802 to 4,444 s each on 16 vCPUs (AMD EPYC, Intel Xeon 6975P-C).", "PBEsol relaxation of the bulk, in our DFT code (1 atoms): 15 s on 16 vCPUs (AMD EPYC).", "PBEsol single points of the bicrystal and the perfect crystal, in our DFT code (62 atoms): 37 s on one H100.", "PBEsol single point of the cleaved cell, in our DFT code (62 atoms): 27 s on one H100.", "RPBE relaxation of the bulk, in our DFT code (1 atoms): 19 s on 16 vCPUs (AMD EPYC).", "RPBE single points of the bicrystal and the perfect crystal, in our DFT code (62 atoms): 34 s on one H100.", "RPBE single point of the cleaved cell, in our DFT code (62 atoms): 35 s on one H100.", "r²SCAN single points of the bicrystal and the perfect crystal, in our DFT code, 2 runs (58 to 64 atoms): 52 to 69 s each on one H100.", "search for the perfect crystal's weakest flat cut, on the learned potential PET-MAD (34 atoms): 27 s on 8 vCPUs (AMD EPYC).", "r²SCAN relaxation and single point of the cleaved cell, in our DFT code (34 atoms): 41 s on one H100."]}